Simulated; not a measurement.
{"material": "amorphous Al₇₆Mg₂₄ oxide", "family": "amorphous high-κ oxides", "design": {"base": "Al", "second": "Mg", "second_percent": 24, "third": null, "third_percent": 0, "fourth": null, "fourth_percent": 0, "nitrogen": 0}, "nominal_atomic_percent": {"Al": 31.93, "Mg": 10.08, "O": 57.98}, "method": "The learned potential PET-MAD-S 1.6 cooled 6 melts of about 100 atoms (starting temperature 3100 to 3500 K) at 68 to 76 K/ps, with its pressure corrected to DFT's, to 45% of their starting temperature, and then to 300 K in a few ps. r²SCAN+rVV10 then relaxed each glass's atoms and volume at 0 K. Springs kept the hot anions from pairing. So fast a quench leaves more disorder than a real glass has, and the composition may really crystallise or unmix. VASP then calculated the cells in r²SCAN+rVV10 at one k-point, without spin. A cell counts as relaxed if no force is over 0.15 eV/Å. A learned potential proposes how the ions follow a strain or a field, and directions in which it slides are pinned. That can leave one cell's modulus a fifth too high. The moduli are Voigt's averages, an upper bound. Neighbours are counted within 1.32 times the cation's usual distance to its three nearest anions, and their means are over the cations. The mean bond length averages each kind of bond's median. The formation energy is from the elements' crystals and molecules, whose runs had their own cutoff and k-meshes, with no correction. The electrons' responses are plain r²SCAN's. The spectrum is of independent electrons on a finer mesh, with the empty bands raised by HSE06's shift. Tauc's line is fitted where α is 30,000 to 200,000 per cm, and no gap is given where it ends well below the cells' lowest transitions. The index is at 633 nm, from ε∞ in a finite field, with that spectrum's dispersion.", "check_against_measurements": {"summary": "Against measurements on dense films and bulk glasses of oxides and oxynitrides, this method's mean error, and its root-mean-square error in a change, were: density 1% low and 5% (45 cases); Young's modulus 18% low and 21% (29 cases); index 1% high and 3% (34 cases); dielectric constant κ 3% low and 37% (76 cases); Tauc gap 13% low and 23% (31 cases, and 1 with no value). Over amorphous materials of all sorts, they were 1% high and 2% for 50 bond lengths, and 1% high and 13% for 53 coordination numbers. No formation energy or thermal conductivity was compared.", "properties": {"density": {"bar": "met", "least_change_taken_as_resolved": "12%"}, "Young's modulus": {"bar": "missed, with an error in a change of 21% (23% among films), against a bar of 11% and 64% for predicting no change", "least_change_taken_as_resolved": "26%"}, "refractive index": {"bar": "missed, with an error in a change of 4.1% among films, against a bar of 3.5% and 19% for predicting no change", "least_change_taken_as_resolved": "7%"}, "dielectric constant κ": {"bar": "missed, with an error in a change of 37% (45% among films), against a bar of 15% and 90% for predicting no change", "least_change_taken_as_resolved": "57%"}, "Tauc gap": {"bar": "missed, with an error in a change of 23%, against a bar of 9% and 39% for predicting no change", "least_change_taken_as_resolved": "26%"}, "mean bond length": {"bar": "missed, with an error in a change of 2.7% among films, against a bar of 2% and 22% for predicting no change", "least_change_taken_as_resolved": "4%"}, "mean coordination number": {"bar": "missed, with an error in a change of 13% (15% among films), against a bar of 10% and 69% for predicting no change", "least_change_taken_as_resolved": "17%"}}}, "density_g_per_cm3": {"mean": 3.056, "standard_error": 0.029, "cells": 6}, "youngs_modulus_gpa": {"mean": 139.756, "standard_error": 7.847, "cells": 5}, "refractive_index": {"mean": 1.666, "standard_error": 0.007, "cells": 4}, "static_dielectric_constant": {"mean": 9.411, "standard_error": 1.104, "cells": 4}, "tauc_gap_ev": {"mean": 5.186, "standard_error": 0.038, "cells": 4}, "mean_coordination": {"mean": 4.516, "standard_error": 0.029, "cells": 6}, "mean_bond_length_angstrom": {"mean": 1.854, "standard_error": 0.005, "cells": 6}, "formation_energy_ev_per_atom": {"mean": -3.164, "standard_error": 0.004, "cells": 6}, "reuss_lower_bound_on_youngs_modulus_gpa": 132.233, "neighbours": {"Al": {"O": {"number": 4.391, "median_distance_angstrom": 1.789}}, "Mg": {"O": {"number": 4.917, "median_distance_angstrom": 2.039}}, "O": {"Al": {"number": 2.422, "median_distance_angstrom": 1.789}, "Mg": {"number": 0.848, "median_distance_angstrom": 2.039}}}, "spectrum": {"note": "Near and below the gap it includes the defect states that so fast a quench leaves.", "photon_energy_ev": [4.2, 4.7, 5.2, 5.7, 6.2, 6.7, 7.2, 7.7, 8.2], "epsilon_2": [0.0, 0.0, 0.016, 0.05, 0.175, 0.363, 0.539, 0.768, 0.902]}, "notes_on_the_results": {"remarks": ["Cell 1 gave no elastic constants. They came out unstable, which this method's noise can cause.", "HSE06's highest filled and lowest empty levels at Γ, which may be a defect's, lie 5.06, 5.18, 4.86, 5.27 eV apart in the cells. It puts the six levels on each side of the gap 1.11 eV further apart, on average, than r²SCAN does.", "Tauc's line is fitted to the cells' mean r²SCAN spectrum of independent electrons, raised by that much, where α is 30,000 to 200,000 cm⁻¹. α first reaches 10,000 cm⁻¹ at 5.75 eV and 100,000 cm⁻¹ at 7.20 eV.", "The cells' own indices are 1.683, 1.653, 1.656, 1.671, and those cells' mean density is 3.071 g/cm³."]}, "run_times": ["melt and quench on the learned potential PET-MAD-S 1.6 (with VASP's single points, to correct its pressure), 6 runs (100 atoms): 4,317 to 8,632 s each on 4 vCPUs (AMD EPYC).", "r²SCAN+rVV10 relaxation in VASP, 6 runs (100 atoms): 164 to 1,147 s each on 16 vCPUs (AMD EPYC, Intel Xeon).", "r²SCAN response to a field in VASP, 4 runs (100 atoms): 485 to 957 s each on 16 vCPUs (AMD EPYC, Intel Xeon).", "r²SCAN+rVV10 force constants in VASP, 4 runs (100 atoms): 424 to 649 s each on 16 vCPUs (AMD EPYC).", "r²SCAN+rVV10 elastic constants in VASP, with no result: 696 s on 16 vCPUs (Intel Xeon).", "HSE06 levels in VASP, 4 runs (100 atoms): 106 to 135 s each on 16 vCPUs (AMD EPYC).", "r²SCAN optical spectrum in VASP, 4 runs (100 atoms): 302 to 706 s each on 16 vCPUs (AMD EPYC, Intel Xeon).", "r²SCAN+rVV10 elastic constants in VASP, 5 runs (100 atoms): 629 to 870 s each on 16 vCPUs (AMD EPYC, Intel Xeon)."]}